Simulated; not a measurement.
{"formula": "Ba5Ga2Se8", "space_group": "Cmce", "property": "orbital make-up of the electronic states", "method": {"name": "r²SCAN+rVV10, with Löwdin's projections of the states", "program": "our DFT code", "known_error": "In our tests on 61 crystals, our DFT code and VASP agreed within 0.05 eV on a centre and 1 point on a share nine times in ten, but another choice of orbitals often changes a share by 10 to 60% of itself, and typically moves a centre by 0.1 eV, or by 0.3 for an early metal's d and 0.7 for a metal's p."}, "notes": ["Our DFT code projects the states on free atoms' orbitals, made orthogonal by Löwdin's method, and our own script averages over energy, so counts and shares are approximate.", "A shell's centre is the mean energy of the middle 80% of its filled states, over all its element's atoms, and its marks are the means around their 10% and 90% points. Its count includes its share of the bonds, so a formally empty shell has one too.", "Energies are from the valence-band top, and states are counted down to −17 eV. A shell may have gaps between its marks, so its centre is a mean and needn't be a level. Weight in a distant band can pull a mark far out, and the centre too.", "The shares of the highest filled and the lowest empty state are means over any states that are degenerate with them. Those within 0.3 eV can differ, since a flatter band nearby can outweigh that state.", "The rest of the states lies in shells that aren't named, such as most elements' outer s, or in no orbital, as between the atoms. Most metals' empty p shells aren't projected on, so their neighbours' counts and shares take in part of that weight.", "The empty d shell of Ba is projected on for the shares, and not for the counts.", "The d shell of Ba is wide enough to take in part of the neighbours' states, so its weight in the filled states can be too high.", "These states are calculated without spin–orbit coupling, which would split Ba 5p and Se 4p.", "The remaining notes are on the crystal's structure and ground state.", "The gap in r²SCAN+rVV10 is typically 20 to 30% too narrow, by our tests."], "values": {"filled_shells": {"Ba 5p": {"electrons_per_atom": 6.0, "centre_eV": -12.46, "lower_mark_eV": -13.1, "upper_mark_eV": -11.4}, "Ga 4s": {"electrons_per_atom": 1.0, "centre_eV": -7.07, "lower_mark_eV": -13.0, "upper_mark_eV": -5.3}, "Ga 4p": {"electrons_per_atom": 1.9, "centre_eV": null, "lower_mark_eV": null, "upper_mark_eV": -2.1}, "Se 4p": {"electrons_per_atom": 5.1, "centre_eV": -1.55, "lower_mark_eV": -3.6, "upper_mark_eV": -0.4}}, "shares_within_0.3_eV_of_the_valence_band_top_percent": {"Se 4p": 91, "Ba 5d": 6, "the rest": 3}, "shares_within_0.3_eV_of_the_conduction_band_bottom_percent": {"Ba 5d": 41, "Se 4p": 22, "Ga 4s": 20, "Ga 4p": 2, "the rest": 14}, "shares_of_the_highest_filled_state_percent": {"Se 4p": 95, "Ba 5d": 2, "the rest": 3}, "shares_of_the_lowest_empty_state_percent": {"Ba 5d": 40, "Se 4p": 18, "Ga 4s": 18, "Ga 4p": 2, "the rest": 22}}, "structure": {"cell": {"a": 23.483, "b": 12.485, "c": 12.229}, "sites": [["Ba", "8e", 0.25, 0.2451, 0.25], ["Ba", "16g", 0.0968, 0.1575, 0.5049], ["Ba", "16g", 0.1, 0.0032, 0.8445], ["Ga", "8d", 0.2499, 0, 0], ["Ga", "8f", 0, 0.1864, 0.2299], ["Se", "8f", 0, 0.0229, 0.348], ["Se", "8f", 0, 0.1465, 0.0308], ["Se", "16g", 0.0928, 0.2448, 0.7575], ["Se", "16g", 0.1866, 0.0006, 0.6521], ["Se", "16g", 0.1873, 0.1517, 0.0016]], "relaxed_in": "r²SCAN+rVV10", "starting_structure": "a calculated one from the Materials Project"}, "ground_state": {"method": "r²SCAN+rVV10", "program": "our DFT code", "energy_above_hull_meV_per_atom": 0, "magnetic_order": "none"}, "notes_on_the_results": {"notes": ["Part of Ga 4p lies far down, among the s bands, which pull its lower mark down to −12.7 eV, and can pull its centre too, which comes out at −5.63 eV, so neither is given as a value.", "The highest energy at which Ba 5p holds most of the states is −12.04 eV, with no empty range between that and the next filled states."]}, "run_times": {"this_property": ["Our DFT code, r²SCAN+rVV10 single point with density of states, 2 runs (60 atoms, 3×3×3 k-mesh, 5×5×5 k-mesh for the density of states): 9.3 to 10 min each on 16 vCPUs (AMD EPYC).", "Of these, the runs added for the analysis of the shells (methods run: r²SCAN+rVV10) used 2.5 vCPU-hours.", "Of these, the runs added for the analysis of the band edges (methods run: r²SCAN+rVV10) used 2.7 vCPU-hours.", "A calculation may also rest on runs that weren't added for it."]}}